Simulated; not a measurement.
{"molecule": "RuF(OH)", "what": "The cross section and rate for the ionisation of fluoro(hydroxo)ruthenium by electrons, with its polarisability, in the gas", "formula": "HFORu", "ligands": {"OH": "hydroxo"}, "about": "Each species is calculated as one molecule in vacuum, in its lowest form found. Molecules are chosen to fill series, and some have never been made.", "series": ["The ions of MF(OH), in the gas", "The ions of Ru(OH)X, in the gas", "The ions of RuFX, in the gas", "The ions of RuFₙ(OH), in the gas", "The ions of RuF₂₋ₙ(OH)ₙ, in the gas"], "method": {"structure": "The lowest form found of the neutral, a quintet, from starts that the learned potential OrbMol-v2 proposed. It was relaxed in ωB97X-D3(BJ), in PySCF.", "cross_section": "The binary-encounter-Bethe (BEB) model of Kim and Rudd (Phys. Rev. A 50, 3954), a formula with no fitted constant, on the binding and kinetic energies of Hartree–Fock orbitals from PySCF 2.15.1. Those are in def2-TZVP. The level with the largest share (94%) of the orbital that ωB97X-D3(BJ)'s ion lacks is moved to ωB97M-V's vertical ionisation energy, as is any that lies above that, and the others keep Hartree–Fock's energies, which are often too deep. The rates depend strongly on those levels, so they're rougher than the peak. It's the total over all the ions that a collision gives, but leaves out excitation followed by autoionisation. Orbitals of like energies are listed together. Atoms beyond Ne have that basis uncontracted, and SBKJC core potentials, after Huo and Kim (Chem. Phys. Lett. 319, 576). Ionisation from those cores is left out.", "on_G₀W₀'s_levels": "The same sum, on ωB97X-D3(BJ)'s orbitals in that basis, with their binding energies from PySCF's G₀W₀ (density-fitted, by analytic continuation), and with no level moved. Each estimates a band of the photoelectron spectrum, without spin–orbit coupling, though beyond about 20 eV a real band often breaks up into satellites. Levels that DFT puts deeper than 40 eV only keep DFT's energies, and are marked so. A level's make-up is Löwdin's, in the free atoms' orbitals. Each spin has levels of its own, which only roughly stand for the ion's multiplets.", "dipole_and_polarisability": "ωB97M-V without its VV10 term, in PySCF, with all electrons in x2c-TZVPPall and diffuse functions. The polarisability is the electronic part alone, from the dipole in small static fields."}, "checks_against_measurements": ["On 1 measured peak cross section of a transition metal's compound, BEB on Hartree–Fock's levels is off by 0.30 Å² (2.0%), but that is too few to judge. BEB on G₀W₀'s levels is off by 9.7%.", "The rates, and the cross sections away from the peak, aren't checked.", "On 23 measured first photoelectron bands of transition metals' compounds (mostly closed shells), G₀W₀ is off by a mean of 0.25 eV (2.6%) and at most 0.7 eV, which passes the limit of 5% that was set beforehand. Their deeper levels aren't checked.", "On 16 measured polarisabilities (of hydrides, halides, three metallocenes and OsO4), ωB97M-V is off by a mean of 0.31 Å³ (3.6%), which passes the limit of 6% that was set beforehand, as do its trends. It had no case like this one, so this counts as unchecked."], "vertical_ionisation_energy_eV": {"ωB97M-V": 9.77, "PBE0-D3(BJ)": 9.77, "r²SCAN-D4": 9.6, "B2GP-PLYP-D3(BJ)": 9.82, "CCSD(T)": 9.92}, "Hartree–Fock_orbitals_[binding_eV,kinetic_eV,electrons]": [[11.0, 58.0, 1, "moved to the ionisation energy"], [11.9, 69.3, 1], [12.1, 74.6, 1], [12.7, 55.0, 1], [12.9, 77.3, 1], [13.2, 60.3, 1], [14.6, 73.8, 2], [15.2, 77.0, 3], [15.5, 71.9, 1], [16.0, 76.5, 1], [16.4, 72.3, 1], [17.7, 69.4, 2], [18.0, 57.0, 1], [19.3, 61.5, 1], [34.7, 73.9, 2], [40.1, 105.5, 2], [58.0, 60.6, 3], [65.5, 59.9, 2], [66.9, 60.7, 1], [86.1, 37.5, 1], [92.8, 37.2, 1], [558.5, 794.4, 2], [713.0, 1013.4, 2]], "BEB_cross_section_Å²": {"10 eV": 0.0105, "12 eV": 0.111, "15 eV": 0.559, "20 eV": 1.91, "30 eV": 4.16, "50 eV": 6.27, "70 eV": 7.03, "100 eV": 7.29, "200 eV": 6.42, "500 eV": 4.11, "1000 eV": 2.58}, "its_peak": {"eV": 98, "Å²": 7.29}, "BEB_rate_coefficient_for_Maxwellian_electrons_m³_per_s": {"kT = 2 eV": {"value": 9.3e-17, "with_the_methods'_highest_and_lowest_ionisation_energies": [8.9e-17, 9.8e-17]}, "kT = 3 eV": {"value": 8.9e-16, "with_the_methods'_highest_and_lowest_ionisation_energies": [8.7e-16, 9.2e-16]}, "kT = 5 eV": {"value": 6.8e-15, "with_the_methods'_highest_and_lowest_ionisation_energies": [6.7e-15, 6.9e-15]}, "kT = 10 eV": {"value": 4.1e-14, "with_the_methods'_highest_and_lowest_ionisation_energies": [4.1e-14, 4.1e-14]}}, "on_G₀W₀'s_levels": {"G₀W₀_levels_[binding_eV,kinetic_eV,electrons,make-up]": [[9.6, 54.8, 1, "43% Ru 4d, 26% Ru 5s"], [9.8, 67.6, 1, "100% Ru 4d"], [10.2, 81.5, 1, "44% Ru 4d, 41% O 2p"], [10.8, 82.0, 1, "54% Ru 4d, 22% F 2p"], [11.6, 59.3, 1, "79% O 2p"], [11.8, 69.2, 1, "100% Ru 4d"], [12.0, 65.2, 1, "74% O 2p"], [12.6, 70.3, 1, "100% Ru 4d"], [13.0, 71.8, 2, "48% O 2p, 42% F 2p"], [13.4, 76.0, 2, "84% F 2p"], [14.4, 77.0, 2, "68% F 2p"], [14.8, 68.8, 1, "45% Ru 4d, 44% F 2p"], [15.1, 70.4, 1, "42% F 2p, 33% Ru 4d"], [16.8, 57.4, 1, "62% O 2p"], [17.5, 59.3, 1, "53% O 2p, 22% Ru 4d"], [30.0, 74.7, 1, "76% O 2s"], [30.6, 75.4, 1, "76% O 2s"], [34.6, 106.9, 2, "93% F 2s"], [52.9, 60.6, 3, "99% Ru 4p", "DFT's"], [56.3, 60.5, 3, "99% Ru 4p", "DFT's"], [76.7, 37.6, 1, "99% Ru 4s", "DFT's"], [79.6, 37.6, 1, "99% Ru 4s", "DFT's"], [522.7, 793.9, 2, "100% O 1s", "DFT's"], [672.1, 1012.9, 2, "100% F 1s", "DFT's"]], "BEB_cross_section_Å²": {"10 eV": 0.027, "12 eV": 0.328, "15 eV": 1.27, "20 eV": 3.14, "30 eV": 5.72, "50 eV": 8.04, "70 eV": 8.82, "100 eV": 8.98, "200 eV": 7.72, "500 eV": 4.86, "1000 eV": 3.03}, "its_peak": {"eV": 91, "Å²": 9.0}, "BEB_rate_coefficient_for_Maxwellian_electrons_m³_per_s": {"kT = 2 eV": 2e-16, "kT = 3 eV": 1.7e-15, "kT = 5 eV": 1.1e-14, "kT = 10 eV": 5.9e-14}, "agreement": "Its first level, at 9.63 eV, is 2% below ωB97M-V's vertical ionisation energy without its spin–orbit shift. Its peak is 23% above that on Hartree–Fock's levels, and its rate at kT = 3 eV is 91% above theirs."}, "in_ωB97M-V": {"dipole_moment_D": 2.18, "mean_polarisability_Å³": 5.82}, "atoms_in_ωB97X-D3(BJ)_Å": "Ru 0.000 0.000 0.000; F -0.116 1.351 1.319; O 0.122 -1.350 -1.318; H 0.835 -1.524 -1.934", "run_times": ["ωB97X-D3(BJ) relaxations of a neutral species, with its vibrations, and its single points in four functionals and with spin–orbit coupling, and its ions at that structure, its Hartree–Fock orbitals and its dipole in small fields, in PySCF (4 atoms): 721 s on 4 vCPUs (AMD EPYC).", "ωB97X-D3(BJ) single points of a neutral and its cation, with the neutral's Hartree–Fock orbitals and G0W0 levels, in PySCF (4 atoms): 21 s on 4 vCPUs (Intel Xeon)."]}